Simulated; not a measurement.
{"material": "CuAu3", "structure_type": "space group Pm-3m", "space_group": "Pm-3m (221)", "method": "Plane-wave PAW DFT, on a perfect, fully ordered crystal. r²SCAN, PBEsol and RPBE each relaxed it at 0 K within its space group, and searched its primitive cell for a lower electronic or magnetic state. Each keeps its own lattice. The main method is r²SCAN, whose lattice and moments any further method takes, with no such search. Spin–orbit coupling is left out unless it's named. Each film or square line is a flawless single crystal at 295 K, with the bulk's bands, and with walls that are assumed to scatter every electron diffusely. Grain boundaries, liners, surface states and confinement are left out, so the narrowest widths only show that model's limit. It's solved in the relaxation-time approximation, in which each state takes the transport time of the nearest patch of the Fermi surface in the bulk's full Boltzmann solution for scattering by phonons. A mean is over 192 evenly spread orientations, as for long grains in series.", "lab_check": "This model passed its lab check on elemental metals' films. With diffuse faces the main method differed from 16 measured rises in resistivity of thin single-crystal films, of 6 elemental metals and nearly all from one laboratory, by 39% on average (12 too low), where our limit for passing is 50%, and gave about half of the one magnet's. It differed from 12 less certain values by a factor of 1.5 on average. An earlier study of this model missed a stricter limit on more films. Lines are unchecked. No compound has a firm check.", "conventional_cell_by_method": {"r²SCAN": {"a_A": 4.0097}, "PBEsol": {"a_A": 3.974}, "RPBE": {"a_A": 4.087}}, "primitive_cell_in_r²SCAN": {"vectors_A": [[4.0097, 0.0, 0.0], [0.0, 4.0097, 0.0], [0.0, 0.0, 4.0097]], "fractional_sites": [["Cu", 0.0, 0.0, 0.0], ["Au", 0.0, 0.5, 0.5], ["Au", 0.5, 0.0, 0.5], ["Au", 0.5, 0.5, 0.0]]}, "largest_difference_from_a_fuller_solution_on_the_Cartesian_axes_at_5_to_20_nm_percent": {"r²SCAN": 0.3, "PBEsol": 0.2, "RPBE": 0.6, "r²SCAN with spin–orbit coupling": 0.3}, "widths_nm": [2, 3, 4, 5, 7, 10, 15, 20, 30, 50], "mean_resistivity_uohm_cm": {"r²SCAN": {"bulk": 4.92, "film": [25.3, 19.3, 16.1, 14.1, 11.8, 9.85, 8.28, 7.46, 6.6, 5.9], "line": [54.7, 38.4, 30.2, 25.2, 19.5, 15.2, 11.7, 9.99, 8.25, 6.86]}, "PBEsol": {"bulk": 4.83, "film": [26.1, 19.9, 16.6, 14.6, 12.1, 10.1, 8.44, 7.57, 6.66, 5.9], "line": [57.6, 40.4, 31.7, 26.5, 20.4, 15.8, 12.2, 10.3, 8.44, 6.94]}, "RPBE": {"bulk": 5.2, "film": [25.8, 19.7, 16.5, 14.5, 12.1, 10.1, 8.56, 7.73, 6.87, 6.17], "line": [55.4, 38.9, 30.6, 25.6, 19.8, 15.4, 12.0, 10.3, 8.5, 7.11]}, "r²SCAN with spin–orbit coupling": {"bulk": 6.13, "film": [28.6, 22.0, 18.5, 16.3, 13.7, 11.6, 9.81, 8.9, 7.96, 7.19], "line": [60.1, 42.5, 33.6, 28.2, 22.0, 17.2, 13.5, 11.6, 9.74, 8.23]}}, "least_and_most_of_the_orientations_tried_in_r²SCAN_uohm_cm": {"film": {"5 nm": [12.0, 16.8], "10 nm": [8.94, 11.0], "20 nm": [7.13, 7.88]}, "line": {"5 nm": [22.4, 29.2], "10 nm": [14.2, 16.8], "20 nm": [9.67, 10.6]}}, "by_top_face_in_r²SCAN_uohm_cm": {"(001), with the current along [100]": {"film": {"5 nm": 13.1, "10 nm": 9.6, "20 nm": 7.4}, "line": {"5 nm": 26.0, "10 nm": 15.4, "20 nm": 10.0}}, "(001), with the current at right angles to [100]": {"film": {"5 nm": 13.1, "10 nm": 9.6, "20 nm": 7.4}, "line": {"5 nm": 26.0, "10 nm": 15.4, "20 nm": 10.0}}, "(110), with the current along [001]": {"film": {"5 nm": 14.6, "10 nm": 10.1, "20 nm": 7.53}, "line": {"5 nm": 26.3, "10 nm": 15.6, "20 nm": 10.1}}, "(110), with the current at right angles to [001]": {"film": {"5 nm": 16.8, "10 nm": 11.0, "20 nm": 7.88}, "line": {"5 nm": 24.0, "10 nm": 14.7, "20 nm": 9.92}}, "(111), with the current along [10-1]": {"film": {"5 nm": 13.9, "10 nm": 9.67, "20 nm": 7.4}, "line": {"5 nm": 24.1, "10 nm": 14.7, "20 nm": 9.86}}, "(111), with the current at right angles to [10-1]": {"film": {"5 nm": 13.9, "10 nm": 9.67, "20 nm": 7.4}, "line": {"5 nm": 24.9, "10 nm": 15.0, "20 nm": 9.96}}}, "mean_resistivity_of_a_10_nm_line": {"range_across_methods_as_percent_of_their_mean": 13.0, "over_copper's_in_the_same_functional": {"r²SCAN": 1.87, "PBEsol": 1.97, "RPBE": 1.78, "r²SCAN with spin–orbit coupling": 2.12}}, "mean_resistivity_of_a_5_nm_line": {"range_across_methods_as_percent_of_their_mean": 11.0, "over_copper's_in_the_same_functional": {"r²SCAN": 1.74, "PBEsol": 1.84, "RPBE": 1.66, "r²SCAN with spin–orbit coupling": 1.94}}, "run_times": ["r²SCAN relaxation of the crystal, with a search for lower electronic states, in the DFT code (4 atoms): 25 s on 32 vCPUs (Intel Xeon).", "PBEsol relaxation of the crystal, with a search for lower electronic states, in the DFT code (4 atoms): 19 s on 32 vCPUs (Intel Xeon).", "RPBE relaxation of the crystal, with a search for lower electronic states, in the DFT code (4 atoms): 14 s on 32 vCPUs (AMD EPYC).", "r²SCAN phonons and phonon-limited resistivity, in the DFT code (4 atoms): 474 s on 32 vCPUs (AMD EPYC 9755).", "PBEsol phonons and phonon-limited resistivity, in the DFT code (4 atoms): 169 s on 32 vCPUs (AMD EPYC).", "RPBE phonons and phonon-limited resistivity, in the DFT code (4 atoms): 474 s on 32 vCPUs (AMD EPYC 9755).", "r²SCAN with spin–orbit coupling phonons and phonon-limited resistivity, in the DFT code (4 atoms): 2,408 s on 32 vCPUs (AMD EPYC 9755)."]}